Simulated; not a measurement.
{"formula": "Be(H2PO2)2", "space_group": "P4_12_12", "property": "band gap", "method": {"name": "HSE06, without phonons or spin–orbit coupling, but for the values that name the coupling", "program": "dft"}, "values": {"band_gap_eV": 7.52, "gap_type": "direct", "valence_top_at": "Γ", "conduction_bottom_at": "Γ", "least_direct_gap_eV": 7.52, "band_gap_with_spin_orbit_eV": 7.52}, "structure": {"cell": {"a": 4.998, "c": 19.024}, "sites": [["Be", "4a", 0.01, 0.01, 0], ["H", "8b", 0.0075, 0.1623, 0.1851], ["H", "8b", 0.018, 0.4378, 0.3543], ["P", "8b", 0.0036, 0.4411, 0.1752], ["O", "8b", 0.0565, 0.2197, 0.9362], ["O", "8b", 0.0617, 0.7113, 0.9715]], "relaxed_in": "r²SCAN+rVV10", "starting_structure": "a measured one from the Crystallography Open Database"}, "ground_state": {"method": "r²SCAN+rVV10", "program": "dft", "energy_above_hull_meV_per_atom": 32, "band_gap_eV": 6.43, "magnetic_order": "none"}, "notes_on_the_results": {"notes": ["Spin–orbit coupling doesn't change the gap in r²SCAN on this structure, and so is taken not to change HSE06's.", "The remaining notes are on the crystal's structure and ground state.", "Its volume ends 6% smaller than in the measured structure from which it began. The calculation leaves out thermal and zero-point expansion."], "on_the_method": {"known_error": "In our tests on 19 crystals other than halides to which it gave over 6 eV, HSE06 missed the measured gap, mostly an edge of absorption, by 0.65 eV on average, and was usually too narrow."}}, "run_times": {"this_property": ["HSE06 single point with band energies (44 atoms, 16 k-points, bands at 3 k-points): 34 s on 16 vCPUs (AMD EPYC).", "r²SCAN single point (44 atoms, 32 k-points): 18 s on 4 vCPUs (AMD EPYC).", "r²SCAN single point (44 atoms, 98 k-points): 16 s on 16 vCPUs (AMD EPYC).", "r²SCAN single point with band energies (44 atoms, 32 k-points, bands at 26 k-points): 21 s on 16 vCPUs (AMD EPYC).", "r²SCAN single point with band energies (44 atoms, 32 k-points, bands at 3 k-points): 21 s on 4 vCPUs (AMD EPYC).", "r²SCAN+SOC single point with band energies (44 atoms, 32 k-points, with a search for the band edges over many further k-points): 1.7 min on 16 vCPUs (AMD EPYC).", "Together these used 48 vCPU-minutes.", "Of these, the runs added for a study of the band edges with spin–orbit coupling (methods run: r²SCAN, r²SCAN+SOC) used 39 vCPU-minutes.", "A calculation may also rest on runs that weren't added for it."]}}